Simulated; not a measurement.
{"formula": "TiS2", "space_group": "P-3m1", "property": "point defect", "of": {"defect": "F on S's site"}, "method": {"name": "HSE06 supercell at one k-point, with the atoms held where r²SCAN+rVV10 left them after a search in PBEsol, and corrected for its size", "program": "VASP 6.6.1, with our DFT code for the band gap and the permittivities, and pydefect 0.10.1 for the correction", "known_error": "Twenty donors' levels were 0.13 eV from measured ones on average, but the eight deeper than 0.1 eV were 0.3 off and the worst 1.2."}, "notes": ["Charges from +1 to −1 were calculated, in a supercell of 54 atoms whose images lie 10.2 Å apart. There, at one mean-value k-point, away from Γ, VASP relaxed seven defect structures with PBEsol, and then, with r²SCAN+rVV10, the best at each charge that the defect held. A relaxation stops, often at its first step in the second functional, once it is predicted to gain under 4 meV more in the first or 8 meV in the second, and that gain is counted. One that runs out of steps may have up to 50 meV left. The size correction (after Kumagai and Oba) uses a static permittivity of 9 to 163 by axis.", "Only the nearest neighbours are listed, so longer bonds may be left out.", "A shallow level's depth isn't the hybrid's own, since the model takes its mass and permittivity from the study in r²SCAN."], "caution": "Some of these results are doubtful; see the notes after them.", "values": {"host_band_gap_eV": 0.62, "stable_charges": [1, 0], "transition_levels": [{"charges": "+1/0", "above_valence_band_eV": 0.62, "below_conduction_band_eV": 0.0, "kind": "shallow donor"}]}, "structure": {"cell": {"a": 3.411, "c": 5.74}, "sites": [["Ti", "1a", 0, 0, 0], ["S", "2d", "1/3", "2/3", 0.2448]], "relaxed_in": "r²SCAN+rVV10", "starting_structure": "a measured one from the Crystallography Open Database"}, "ground_state": {"method": "r²SCAN+rVV10", "program": "our DFT code", "energy_above_hull_meV_per_atom": 0, "magnetic_order": "none"}, "notes_on_the_results": {"notes": ["VASP then ran HSE06 on two of the defect's structures and on the perfect cell, with the atoms held. Those are the states that were stable in r²SCAN or might become so, and the hybrid hasn't tested any other charge. The valence-band top is the perfect cell's highest level, moved by r²SCAN's step from its k-point to the true top, and the gap of 0.6 eV is HSE06's by our DFT code.", "As the Fermi level rises through the gap, the defect's charge goes from +1 to 0. (+1/0) is shallow: no deeper state of its electron was found, and a hydrogen-like model with a calculated band mass of 0.6 free-electron masses binds it by under 0.01 eV. No negative state was found to be stable in the gap.", "Counting from the valence-band top, the study from r²SCAN+rVV10's energies, in the same gap, has (+1/0) shallow, under 0.01 eV from the conduction-band bottom by a hydrogen-like model.", "At a charge of +1, it has 3 Ti at 2.18 to 2.24 Å, where S had 3 Ti at 2.42 Å, and lies 0.6 Å off the site.", "At a charge of −1 the extra electrons spread widely from each of the search's usual starting structures that settled in PBEsol, whose conduction band lies too low. So three distorted starting structures were relaxed again at a k-point where that band lies 0.30 eV higher. None gave a settled structure with those electrons localised in the gap. A DX centre isn't ruled out.", "The remaining notes are on the crystal's structure and ground state.", "In r²SCAN+rVV10, a gap as narrow as this crystal's is often half the real one, or less."]}, "run_times": {"this_property": ["Our DFT code, r²SCAN single point, 2 runs (3 atoms): 4 s (196 k-points) and 5 s (847 k-points) on 4 vCPUs (AMD EPYC).", "Our DFT code, r²SCAN single point with band energies, 4 runs (3 atoms): from 4 s (450 k-points, bands at 6 k-points) to 6 s (450 k-points, bands at 232 k-points) on 4 vCPUs (AMD EPYC), summing to 20 s.", "Our DFT code, HSE06 single point with band energies (3 atoms, 288 k-points, bands at 3 k-points): 19 s on 16 vCPUs (AMD EPYC).", "Our DFT code, HSE06 single point (3 atoms, 288 k-points): 8 s on 16 vCPUs (AMD EPYC).", "Our DFT code, r²SCAN DFPT Γ-point phonons, permittivity and Born charges with their ground state (3 atoms, 847 k-points, 1,372-point k-mesh for the density and further k-points of its own for the field's response): 27 s on 16 vCPUs (AMD EPYC).", "pydefect, finite-size charge corrections, 9 runs: 3 to 4 s each on 4 vCPUs (AMD EPYC), summing to 31 s.", "Its runs, timed or not, include those on the perfect crystal, and the semilocal search for the defect's structures."]}}